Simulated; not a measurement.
{"formula": "EuAgSb", "space_group": "P6_3/mmc", "property": "magnetic ordering temperature, exchange couplings and magnons", "method": {"name": "r²SCAN+U (U = 5.4 eV on Eu) linear response, with a classical Monte Carlo", "program": "The DFT code and UppASD 6.0.2"}, "notes": ["These values belong to the calculated collinear order, which may well not be the real one, and another order would have others.", "The spins are turned slightly, with all the electrons free to relax, and the energy is mapped on E = −Σ J e·e over pairs of unit vectors, so a positive J favours parallel spins.", "The model leaves out anisotropy, which can hold a collinear order against a small gain.", "The Curie–Weiss temperature is much rougher than an ordering temperature, and can have the wrong sign where couplings compete.", "A coupling's neighbours are the number of such pairs that an atom of its first site has, on average.", "The values leave out spin–orbit coupling.", "The remaining notes are on the crystal's structure and ground state.", "r²SCAN puts Eu's filled 4f levels too high, which narrows the gap of a compound of divalent Eu or closes it, and its volume can be 5% too small."], "caution": "Some of these results are doubtful; see the notes after them.", "values": {"curie_temperature_K": null, "mean_field_temperature_K": null, "curie_weiss_temperature_K": -8.5, "model_keeps_the_order": false, "magnon_bandwidth_meV": null, "mean_spins_with_what_they_induce_μB": {"Eu": 7.01}, "chief_couplings": [{"pair": "Eu–Eu", "distance_Å": 4.06, "neighbours": 2, "J_meV": 0.35}, {"pair": "Eu–Eu", "distance_Å": 4.75, "neighbours": 6, "J_meV": 0.09}, {"pair": "Eu–Eu", "distance_Å": 6.24, "neighbours": 12, "J_meV": -0.22}, {"pair": "Eu–Eu", "distance_Å": 8.22, "neighbours": 6, "J_meV": -0.12}, {"pair": "Eu–Eu", "distance_Å": 9.17, "neighbours": 12, "J_meV": 0.04}, {"pair": "Eu–Eu", "distance_Å": 11.55, "neighbours": 6, "J_meV": -0.08}, {"pair": "Eu–Eu", "distance_Å": 11.55, "neighbours": 6, "J_meV": 0.0}]}, "structure": {"cell": {"a": 4.745, "c": 8.111}, "sites": [["Eu", "2a", 0, 0, 0], ["Ag", "2c", "1/3", "2/3", 0.25], ["Sb", "2d", "1/3", "2/3", 0.75]], "relaxed_in": "r²SCAN+rVV10", "starting_structure": "a measured one from the Crystallography Open Database"}, "measured": ["The measured magnetic order is antiferromagnetic (quoted by Zhang et al., arXiv:2606.29813, 2026).", "A real order can be non-collinear, or repeat over a longer distance than any of the few arrangements that are calculated."], "ground_state": {"method": "r²SCAN+rVV10", "program": "dft", "energy_above_hull_meV_per_atom": 0, "magnetic_order": "ferromagnetic"}, "notes_on_the_results": {"notes": ["Europium's couplings are weak, so they can be sensitive to the PAW data, to the U, and to the orbitals on which that acts, which here are orthogonalised pseudo-atomic ones.", "In this calculation it is a metal.", "All of one atom's couplings add up to: Eu −2.21 meV. The model fades them out between 12 and 24 Å, and each sum is of the faded ones, though the chief couplings are given whole.", "Cooled in UppASD, the model ends in another collinear order, 2.0 meV per spin below this order. In that state the Eu–Eu pairs at 6.24 Å that are parallel in this order have a mean cosine of −0.33, and the Eu–Eu pairs at 8.22 Å that are parallel in this order have a mean cosine of −0.33.", "In a classical Monte Carlo (UppASD) the cooled state orders at 4.3 K, against 6.9 K in mean field. Since that state isn't the collinear order that was calculated, neither of its temperatures is given as a value. Couplings from small turns may not hold so far from the calculated order, so they suggest only that turning some spins would lower it.", "The response is on a k-mesh of 726 points, with a smearing of 0.1 eV.", "A metal's distant couplings converge slowly. In our test on 142 metals of up to 16 atoms, by the force theorem, a k-mesh 1.5 times as fine, with the couplings faded out by 36 Å, changed the mean-field temperature by a median 1%. It changed those stiffnesses and magnon speeds that we would give as values by a median 3%, and one in ten by over 14%, and it reversed the order's stability against small turns in 9 of the metals.", "The remaining notes are on the crystal's structure and ground state.", "r²SCAN+rVV10 can choose the wrong magnetic order in a metal."]}, "run_times": {"this_property": ["r²SCAN+U single point (6 atoms, 144 k-points, spin-polarised, light settings): 9 s on 4 vCPUs (AMD EPYC).", "r²SCAN+U single point with exchange couplings (6 atoms, 726 k-points, spin-polarised): 8.2 min on 16 vCPUs (Intel Xeon).", "UppASD, classical Heisenberg Monte Carlo temperature scan with the model's ground state (2 spins and 748 couplings per cell, supercells of some thousands of spins): 5.5 min on 2 vCPUs (AMD EPYC).", "Together these used 2.4 vCPU-hours."]}}